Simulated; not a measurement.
{"formula": "Y2Mo4O15", "space_group": "P2_1/c", "property": "Raman spectrum", "method": {"name": "harmonic modes at Γ, from force constants, Born charges and Raman tensors by perturbation theory in r²SCAN, with Placzek's formula for a powder's areas at 532 nm and 300 K, off resonance", "program": "The DFT code, with our own scripts for the modes, their symmetries and their areas", "known_error": "In our tests on 40 insulators, half of 110 measured Raman lines were met within 1.4%, and nine in ten within 7%; the line of largest area was the one that is measured strongest in 8 of 10 crystals (whose spectra we took from memory), and no efficiency was set against a measured one."}, "notes": ["Strongest means of largest area. Widths aren't calculated, and a narrow line may stand taller.", "Only a few kinds of bond are examined in naming a mode's motion, so it may also stretch others.", "The remaining notes are on the crystal's structure and ground state.", "In a wide-gap oxide of Ti, V, Nb, Ta, Mo or W, the gap in r²SCAN is typically 0 to 15% below the measured edge of absorption, by our tests."], "values": {"lines_allowed_by_symmetry": 60, "strongest_line_cm-1": 971, "strongest_line_percent_of_area": 27, "strongest_line_efficiency_1e-9_per_cm_per_sr": 310, "total_efficiency_1e-9_per_cm_per_sr": 1100, "lines": [{"frequency_cm-1": 61, "symmetry": "Bg", "area_percent_of_strongest": 4, "kinetic_energy_and_motion": "O 40%, Mo 35%, Y 25%"}, {"frequency_cm-1": 70, "symmetry": "Ag", "area_percent_of_strongest": 1, "kinetic_energy_and_motion": "Mo 51%, O 38%; turns Mo₂O₇ groups"}, {"frequency_cm-1": 72, "symmetry": "Ag", "area_percent_of_strongest": 6, "kinetic_energy_and_motion": "Mo 47%, O 36%, Y 17%; shifts MoO₄ groups"}, {"frequency_cm-1": 84, "symmetry": "Bg", "area_percent_of_strongest": 1, "kinetic_energy_and_motion": "O 53%, Mo 46%; shifts MoO₄ groups"}, {"frequency_cm-1": 95, "symmetry": "Bg", "area_percent_of_strongest": "<1", "kinetic_energy_and_motion": "Mo 41%, O 38%, Y 21%"}, {"frequency_cm-1": 99, "symmetry": "Ag", "area_percent_of_strongest": "<1", "kinetic_energy_and_motion": "Mo 47%, O 37%, Y 15%"}, {"frequency_cm-1": 105, "symmetry": "Ag", "area_percent_of_strongest": "<1", "kinetic_energy_and_motion": "O 46%, Y 33%, Mo 21%"}, {"frequency_cm-1": 109, "symmetry": "Bg", "area_percent_of_strongest": "<1", "kinetic_energy_and_motion": "O 58%, Mo 23%, Y 20%"}, {"frequency_cm-1": 111, "symmetry": "Ag", "area_percent_of_strongest": 5, "kinetic_energy_and_motion": "O 50%, Mo 42%"}, {"frequency_cm-1": 120, "symmetry": "Bg", "area_percent_of_strongest": "<1", "kinetic_energy_and_motion": "Mo 48%, O 47%"}, {"frequency_cm-1": 121, "symmetry": "Ag", "area_percent_of_strongest": 3, "kinetic_energy_and_motion": "O 74%, Y 17%; turns MoO₄ groups"}, {"frequency_cm-1": 136, "symmetry": "Bg", "area_percent_of_strongest": 2, "kinetic_energy_and_motion": "O 88%"}, {"frequency_cm-1": 139, "symmetry": "Ag", "area_percent_of_strongest": 2, "kinetic_energy_and_motion": "O 54%, Mo 41%"}, {"frequency_cm-1": 147, "symmetry": "Bg", "area_percent_of_strongest": 3, "kinetic_energy_and_motion": "O 60%, Mo 37%"}, {"frequency_cm-1": 157, "symmetry": "Bg", "area_percent_of_strongest": "<1", "kinetic_energy_and_motion": "O 45%, Mo 30%, Y 25%"}, {"frequency_cm-1": 167, "symmetry": "Bg", "area_percent_of_strongest": "<1", "kinetic_energy_and_motion": "Y 58%, O 30%"}, {"frequency_cm-1": 175, "symmetry": "Ag", "area_percent_of_strongest": 1, "kinetic_energy_and_motion": "Y 62%, O 29%"}, {"frequency_cm-1": 179, "symmetry": "Ag", "area_percent_of_strongest": "<1", "kinetic_energy_and_motion": "O 43%, Y 36%, Mo 20%"}, {"frequency_cm-1": 187, "symmetry": "Ag", "area_percent_of_strongest": 1, "kinetic_energy_and_motion": "O 78%, Y 18%"}, {"frequency_cm-1": 199, "symmetry": "Bg", "area_percent_of_strongest": 1, "kinetic_energy_and_motion": "O 69%, Y 18%"}, {"frequency_cm-1": 205, "symmetry": "Ag", "area_percent_of_strongest": 7, "kinetic_energy_and_motion": "O 71%, Y 20%; turns MoO₄ groups"}, {"frequency_cm-1": 215, "symmetry": "Bg", "area_percent_of_strongest": "<1", "kinetic_energy_and_motion": "Y 49%, O 33%, Mo 17%"}, {"frequency_cm-1": 227, "symmetry": "Ag", "area_percent_of_strongest": 6, "kinetic_energy_and_motion": "O 63%, Mo 29%; bends Mo₂O₇ groups"}, {"frequency_cm-1": 227, "symmetry": "Bg", "area_percent_of_strongest": "<1", "kinetic_energy_and_motion": "O 66%, Mo 28%; bends Mo₂O₇ groups"}, {"frequency_cm-1": 246, "symmetry": "Ag", "area_percent_of_strongest": 3, "kinetic_energy_and_motion": "O 85%; bends Mo₂O₇ groups"}, {"frequency_cm-1": 252, "symmetry": "Bg", "area_percent_of_strongest": 4, "kinetic_energy_and_motion": "O 68%, Y 26%"}, {"frequency_cm-1": 255, "symmetry": "Ag", "area_percent_of_strongest": 5, "kinetic_energy_and_motion": "O 53%, Y 28%, Mo 20%; stretches Y–O"}, {"frequency_cm-1": 265, "symmetry": "Bg", "area_percent_of_strongest": 3, "kinetic_energy_and_motion": "O 69%, Mo 23%"}, {"frequency_cm-1": 274, "symmetry": "Ag", "area_percent_of_strongest": 5, "kinetic_energy_and_motion": "O 81%, Mo 16%; bends Mo₂O₇ groups"}, {"frequency_cm-1": 292, "symmetry": "Bg", "area_percent_of_strongest": 5, "kinetic_energy_and_motion": "O 70%, Mo 16%"}, {"frequency_cm-1": 302, "symmetry": "Ag", "area_percent_of_strongest": 7, "kinetic_energy_and_motion": "O 75%, Mo 22%; bends MoO₄ groups"}, {"frequency_cm-1": 308, "symmetry": "Bg", "area_percent_of_strongest": 5, "kinetic_energy_and_motion": "O 84%"}, {"frequency_cm-1": 323, "symmetry": "Ag", "area_percent_of_strongest": 10, "kinetic_energy_and_motion": "O 95%; bends MoO₄ groups"}, {"frequency_cm-1": 323, "symmetry": "Bg", "area_percent_of_strongest": 2, "kinetic_energy_and_motion": "O 90%; bends MoO₄ groups"}, {"frequency_cm-1": 324, "symmetry": "Ag", "area_percent_of_strongest": 5, "kinetic_energy_and_motion": "O 83%, Mo 16%; bends MoO₄ groups"}, {"frequency_cm-1": 329, "symmetry": "Bg", "area_percent_of_strongest": "<1", "kinetic_energy_and_motion": "O 88%; bends MoO₄ groups"}, {"frequency_cm-1": 344, "symmetry": "Bg", "area_percent_of_strongest": 11, "kinetic_energy_and_motion": "O 88%; bends MoO₄ groups"}, {"frequency_cm-1": 346, "symmetry": "Ag", "area_percent_of_strongest": 4, "kinetic_energy_and_motion": "O 89%; bends MoO₄ groups"}, {"frequency_cm-1": 354, "symmetry": "Ag", "area_percent_of_strongest": 15, "kinetic_energy_and_motion": "O 92%; bends MoO₄ groups"}, {"frequency_cm-1": 361, "symmetry": "Bg", "area_percent_of_strongest": 3, "kinetic_energy_and_motion": "O 86%; bends MoO₄ groups"}, {"frequency_cm-1": 370, "symmetry": "Ag", "area_percent_of_strongest": 13, "kinetic_energy_and_motion": "O 84%"}, {"frequency_cm-1": 378, "symmetry": "Bg", "area_percent_of_strongest": "<1", "kinetic_energy_and_motion": "O 77%, Mo 22%"}, {"frequency_cm-1": 397, "symmetry": "Bg", "area_percent_of_strongest": 18, "kinetic_energy_and_motion": "O 93%"}, {"frequency_cm-1": 402, "symmetry": "Ag", "area_percent_of_strongest": 6, "kinetic_energy_and_motion": "O 94%; bends Mo₂O₇ groups"}, {"frequency_cm-1": 412, "symmetry": "Ag", "area_percent_of_strongest": 5, "kinetic_energy_and_motion": "O 58%, Mo 42%"}, {"frequency_cm-1": 427, "symmetry": "Bg", "area_percent_of_strongest": 1, "kinetic_energy_and_motion": "O 63%, Mo 34%"}, {"frequency_cm-1": 794, "symmetry": "Ag", "area_percent_of_strongest": 11, "kinetic_energy_and_motion": "O 80%, Mo 20%; stretches Mo–O antisymmetrically"}, {"frequency_cm-1": 802, "symmetry": "Bg", "area_percent_of_strongest": 8, "kinetic_energy_and_motion": "O 80%, Mo 20%; stretches Mo–O antisymmetrically"}, {"frequency_cm-1": 822, "symmetry": "Ag", "area_percent_of_strongest": 3, "kinetic_energy_and_motion": "O 79%, Mo 21%; stretches Mo–O antisymmetrically"}, {"frequency_cm-1": 841, "symmetry": "Bg", "area_percent_of_strongest": 10, "kinetic_energy_and_motion": "O 80%, Mo 20%; stretches Mo–O antisymmetrically"}, {"frequency_cm-1": 845, "symmetry": "Bg", "area_percent_of_strongest": 21, "kinetic_energy_and_motion": "O 80%, Mo 20%; stretches Mo–O antisymmetrically"}, {"frequency_cm-1": 846, "symmetry": "Ag", "area_percent_of_strongest": 11, "kinetic_energy_and_motion": "O 78%, Mo 21%; stretches Mo–O antisymmetrically"}, {"frequency_cm-1": 850, "symmetry": "Ag", "area_percent_of_strongest": 7, "kinetic_energy_and_motion": "O 80%, Mo 20%; stretches Mo–O antisymmetrically"}, {"frequency_cm-1": 865, "symmetry": "Bg", "area_percent_of_strongest": 1, "kinetic_energy_and_motion": "O 81%, Mo 19%; stretches Mo–O antisymmetrically"}, {"frequency_cm-1": 870, "symmetry": "Ag", "area_percent_of_strongest": 9, "kinetic_energy_and_motion": "O 81%, Mo 18%; stretches Mo–O antisymmetrically"}, {"frequency_cm-1": 951, "symmetry": "Bg", "area_percent_of_strongest": "<1", "kinetic_energy_and_motion": "O 93%; stretches Mo–O"}, {"frequency_cm-1": 956, "symmetry": "Bg", "area_percent_of_strongest": 1, "kinetic_energy_and_motion": "O 96%; stretches Mo–O symmetrically"}, {"frequency_cm-1": 957, "symmetry": "Ag", "area_percent_of_strongest": 4, "kinetic_energy_and_motion": "O 97%; stretches Mo–O symmetrically"}, {"frequency_cm-1": 971, "symmetry": "Ag", "area_percent_of_strongest": 100, "kinetic_energy_and_motion": "O 96%; stretches Mo–O symmetrically"}, {"frequency_cm-1": 985, "symmetry": "Bg", "area_percent_of_strongest": 2, "kinetic_energy_and_motion": "O 86%; stretches Mo–O antisymmetrically"}], "optical_modes_by_where_symmetry_allows_them": {"Raman": "30Ag + 30Bg", "infrared": "32Au + 31Bu"}, "mean_electronic_permittivity": 3.41}, "structure": {"cell": {"a": 6.818, "b": 9.605, "c": 10.587, "beta": 105.27}, "sites": [["Y", "4e", 0.2892, 0.0231, 0.7246], ["Mo", "4e", 0.1196, 0.0962, 0.1551], ["Mo", "4e", 0.4195, 0.7435, 0.9893], ["O", "2a", 0, 0, 0], ["O", "4e", 0.0523, 0.0292, 0.2914], ["O", "4e", 0.1108, 0.2227, 0.6461], ["O", "4e", 0.2557, 0.6352, 0.3843], ["O", "4e", 0.2814, 0.6529, 0.0821], ["O", "4e", 0.3767, 0.0567, 0.1812], ["O", "4e", 0.3802, 0.168, 0.9006], ["O", "4e", 0.4791, 0.1266, 0.6039]], "relaxed_in": "r²SCAN", "starting_structure": "a measured one from the Crystallography Open Database"}, "ground_state": {"method": "r²SCAN", "program": "dft", "energy_above_hull_meV_per_atom": 0, "magnetic_order": "none"}, "notes_on_the_results": {"notes": ["In the vibration at 971 cm⁻¹, with the largest move of an atom taken as 0.1 Å, the first-order changes of length include −0.02 to +0.11 Å for Mo–O (1.74 to 1.87 Å long, and changing most at 1.74) and −0.09 to −0.03 Å for Y–O (2.26 to 2.36 Å long, and changing most at 2.27).", "For the three strongest lines, the sites with at least 15% of the kinetic energy are: O3 (22%), O8 (18%) and O6 (16%) in the Ag line at 971 cm⁻¹; O5 (47%) and Mo2 (16%) in the Bg line at 845 cm⁻¹; O4 (30%), O3 (28%) and O6 (16%) in the Bg line at 397 cm⁻¹. An element's sites are numbered in the structure's order.", "A separate calculation of its harmonic spectrum, by frozen waves, found no imaginary mode at its own wavevectors."]}, "run_times": {"this_property": ["r²SCAN DFPT Γ-point phonons, permittivity and Born charges with their ground state (42 atoms, 20 k-points, further k-points of its own for the field's response): 2.8 min on 16 vCPUs (AMD EPYC).", "r²SCAN DFPT Raman tensors and χ⁽²⁾ with their ground state (42 atoms, 12 k-points, further k-points of its own for the field's response): 86 s on 16 vCPUs (AMD EPYC).", "Together these used 68 vCPU-minutes."]}}